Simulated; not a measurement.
{"formula": "Hf3Ir2Si3", "space_group": "Cmcm", "property": "Mössbauer parameters", "of": {"nucleus": "193Ir"}, "method": {"name": "r²SCAN", "program": "dft", "known_error": "These runs use's own PAW data, which differ from the ground state's."}, "notes": ["Spin–orbit coupling is left out, which can move the gradients at and beside Hf and Ir. In our tests it moved some heavy elements' by next to nothing, and Bi's in Bi₂Se₃ by over half.", "Where the asymmetry is near 1, the signs and Vzz's axis say little."], "values": {"sites": {"Ir": {"isomer_shift_mm_per_s": 0.23, "quadrupole_splitting_mm_per_s": -1.15, "Vzz_1e21_V_per_m2": -6.56, "asymmetry": 0.95, "Vzz_axis": "at 56° to its shortest bond (to Si)"}}}, "structure": {"cell": {"a": 3.923, "b": 10.271, "c": 12.857}, "sites": [["Hf", "4c", 0, 0.1404, 0.25], ["Hf", "8f", 0, 0.4299, 0.119], ["Ir", "8f", 0, 0.2783, 0.5838], ["Si", "4c", 0, 0.844, 0.25], ["Si", "8f", 0, 0.1019, 0.0421]], "relaxed_in": "r²SCAN", "starting_structure": "a guess, made by putting other elements into another crystal's structure, and relaxing or resizing it with learned potentials"}, "ground_state": {"method": "r²SCAN", "program": "dft", "energy_above_hull_meV_per_atom": 46, "magnetic_order": "none"}, "notes_on_the_results": {"notes": ["The parameters are for atoms at rest. Velocities are for the γ ray of 73 keV. The splitting has the sign of eQVzz, for the ground level's tabulated quadrupole moment Q of +751 mb (Stone, IAEA, INDC(NDS)-0833, 2021).", "By Löwdin's projections in the DFT code, Ir's d orbitals hold 8.07 electrons, and dxy + dx²−y² − (dxz + dyz)/2 − dz² is 0.00, with z along the axis of Vzz. These counts move charge from anions to cations, so they compare only between sites with like neighbours, and to about 0.03 electron. A positive imbalance makes Vzz more positive, but uneven p orbitals, which aren't counted, often outweigh it.", "The isomer shift is against Ir metal, from the density at the nucleus by a straight line that is fitted to the measured shifts of 7 sites. So few sites make the known error itself unsure, and five of them are complex ions, which we calculated in salts of our own choice."]}, "run_times": {"this_property": ["r²SCAN single point with electric field gradients (16 atoms, 768 k-points): 3.4 min on 4 vCPUs (Intel Xeon).", "r²SCAN single point with electric field gradients on a coarser k-mesh as a check (16 atoms, 450 k-points): 66 s on 4 vCPUs (Intel Xeon).", "r²SCAN single point (16 atoms, 450 k-points): 17 s on 16 vCPUs (AMD EPYC).", "Together these used 22 vCPU-minutes."]}}